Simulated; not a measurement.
{"formula": "CoO", "space_group": "R-3m", "property": "relaxed structure and ground state", "method": {"name": "vdW-DF3-opt2", "program": "VASP 6.6.1", "in_general": "The crystal is relaxed with density functional theory in VASP, a plane-wave PAW code, using vdW-DF3-opt2, a nonlocal van der Waals functional, with spin. DFT starts from a learned potential's guess (PET-MAD or PET-OMat) where that lies near the starting structure, and from the starting structure too where the guess goes far. A few collinear magnetic orders are tried wherever a moment survives, and the relaxation keeps the starting symmetry unless such an order lowers it. All this is at 0 K, for perfectly ordered crystals, without zero-point energy, spin–orbit coupling or a Hubbard U. VASP gives the energies, forces and stresses, and our own optimiser moves the atoms and the cell, with the stress corrected for the finite cutoff.", "caveats": ["This functional's exchange is a GGA's, which makes a magnetic insulator's gap far too narrow, or closes it. In our test rev-vdW-DF2 gave NiCl₂ 1.0 eV, where HSE06 gave 4.2.", "The ground state's runs didn't search the filling of the open d or f shell, so a state of lower energy, perhaps with a gap, may have been missed."]}, "notes": ["This functional's exchange is a GGA's, which makes a magnetic insulator's gap far too narrow, or closes it. In our test rev-vdW-DF2 gave NiCl₂ 1.0 eV, where HSE06 gave 4.2."], "structure": {"cell": {"a": 2.788, "c": 7.996}, "sites": [["Co", "3a", 0, 0, 0], ["O", "3b", 0, 0, 0.5]], "relaxed_in": "vdW-DF3-opt2", "starting_structure": "a measured one from the Crystallography Open Database", "before_relaxation": {"space_group": "Fm-3m", "cell": {"a": 4.263}, "sites": [["Co", "4a", 0, 0, 0], ["O", "4b", 0.5, 0.5, 0.5]]}}, "values": {"volume_Å3_per_atom": 8.97, "density_g_per_cm3": 6.94, "formation_energy_eV_per_atom": -0.769, "band_gap_eV": 0.0, "magnetic_order": "antiferromagnetic", "net_spin_moment_μB_per_formula_unit": 0.0, "largest_atomic_spin_moment_μB": 2.3}, "measured": ["The calculation began from the structure of COD 1533087 (Sasaki et al., Proceedings of the Japan Academy Series B, 1979, doi:10.2183/pjab.55.43)."], "notes_on_the_results": {"notes": ["Relaxed CoO: space group R-3m, 2 atoms in the primitive cell, 8.97 Å³ per atom, 6.94 g/cm³", "The crystal began in space group Fm-3m with 2 atoms in the primitive cell, and lost some of that symmetry.", "Neighbours: Co has 6 O at 2.09 Å and 6 Co at 2.79 Å [CoO₆ octahedron, angles 84 to 96°]. O has 6 Co at 2.09 Å.", "Formation energy: −0.769 eV per atom, from ferromagnetic hcp Co (space group P6_3/mmc) and O₂ molecules.", "Magnetism: antiferromagnetic, with no net moment. Spins are parallel out to 2.79 Å, and opposed in all of the Co–Co pairs at 3.11 Å and in all at 4.18 Å. The spins form alternating (001) layers, 2.7 Å apart. In the usual cubic axes of the undistorted crystal, they are (111) layers. The pairs that O bridges at over 140° are Co–O–Co at 4.18 Å (180°), all opposed. The moments within atomic spheres, whose radii are about 0.4 of each atom's shortest bond and so grow with it, are Co ±2.30 μB.", "This is the lowest state found from 15 collinear starts. On the structure to which parallel spins first relaxed, rougher runs with fewer k-points give the states these energies in meV per Co, by the share of Co–Co pairs that are opposed: this order (half at 2.97 Å and all at 4.20 Å), −153; 1/4 at 2.97 Å and half at 4.20 Å, −96; 1/3 at 2.97 Å and 1/3 at 4.20 Å, −21; parallel, 0. With each relaxed and with the full k-points, this state lies 231 meV per Co below parallel spins. The list leaves out further states, from +5.8 up.", "Parallel spins gain 22 meV per Co on leaving the crystal's symmetry, under which the electrons share a degenerate level's orbitals equally. That comes from filling some of those orbitals rather than others, together with the distortion, and mostly from the filling if the atoms hardly move. The comparison of the orders allows for it.", "Band gap (vdW-DF3-opt2): none, so it is a metal. The density of states at the Fermi level, averaged over about 0.1 eV, is 0.88 per eV per atom."]}, "run_times": {"this_calculation": ["VASP, vdW-DF3-opt2 single point, 21 runs (light settings): from 7 s (2 atoms, 9×9×9 k-mesh) to 55 s (8 atoms, 216 k-points, spin-polarised) on 16 vCPUs, summing to 10 min.", "The learned potential PET-OMat, finite-difference Hessian to precondition DFT's relaxation, 7 runs: from 6 s (4 atoms) to 9 s (2 atoms) on 4 vCPUs (AMD EPYC), summing to 50 s.", "VASP, vdW-DF3-opt2 relaxation, 7 runs (spin-polarised): from 75 s (2 atoms, 13×13×13 k-mesh, 3 steps) to 6.5 min (4 atoms, 3,200 k-points, 3 steps) on 16 vCPUs (AMD EPYC), summing to 19 min.", "VASP, vdW-DF3-opt2 single point with band energies (4 atoms, 3,200 k-points, bands at 319 k-points, spin-polarised): 2.3 min on 16 vCPUs (AMD EPYC).", "Together these used 8.5 vCPU-hours."]}}